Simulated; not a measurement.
{"formula": "TaRhGe", "space_group": "Pnma", "property": "Raman spectrum", "method": {"name": "harmonic modes at Γ, from force constants by perturbation theory in r²SCAN", "program": "The DFT code, with our own scripts for the modes and their symmetries", "known_error": "In our tests on 8 metals, half of 23 measured Raman lines were met within 2.1%, but three were 13 to 15% off."}, "notes": ["Only a few kinds of bond are examined in naming a mode's motion, so it may also stretch others.", "The lines' areas aren't calculated.", "The k-points can move a metal's low modes far: in our tests a denser mesh raised one by half in one metal, and made a large imaginary one real in another.", "The values leave out spin–orbit coupling.", "The remaining notes are on the crystal's structure and ground state.", "A real form can lie above another if it is made at high pressure or temperature. DFT can also misrank two forms, as r²SCAN puts rutile above anatase, and hcp Co above bcc."], "caution": "Some of these results are doubtful; see the notes after them.", "structure": {"cell": {"a": 6.432, "b": 3.827, "c": 7.426}, "sites": [["Ta", "4c", 0.0279, 0.25, 0.1777], ["Rh", "4c", 0.1436, 0.25, 0.5632], ["Ge", "4c", 0.26, 0.25, 0.8759]], "relaxed_in": "r²SCAN", "starting_structure": "a calculated one from the Materials Project"}, "values": {"lines_allowed_by_symmetry": 18, "strongest_line_cm-1": null, "strongest_line_percent_of_area": null, "strongest_line_efficiency_1e-9_per_cm_per_sr": null, "total_efficiency_1e-9_per_cm_per_sr": null, "lines": [{"frequency_cm-1": 85, "symmetry": "B1g", "kinetic_energy_and_motion": "Ta 73%, Ge 20%"}, {"frequency_cm-1": 87, "symmetry": "Ag", "kinetic_energy_and_motion": "Ta 71%, Ge 24%"}, {"frequency_cm-1": 115, "symmetry": "B3g", "kinetic_energy_and_motion": "Ta 99%"}, {"frequency_cm-1": 118, "symmetry": "B2g", "kinetic_energy_and_motion": "Ta 88%"}, {"frequency_cm-1": 120, "symmetry": "Ag", "kinetic_energy_and_motion": "Ta 68%, Rh 17%, Ge 15%"}, {"frequency_cm-1": 135, "symmetry": "B2g", "kinetic_energy_and_motion": "Ta 97%"}, {"frequency_cm-1": 154, "symmetry": "B1g", "kinetic_energy_and_motion": "Rh 64%, Ta 21%, Ge 16%"}, {"frequency_cm-1": 154, "symmetry": "Ag", "kinetic_energy_and_motion": "Rh 57%, Ta 32%"}, {"frequency_cm-1": 157, "symmetry": "B3g", "kinetic_energy_and_motion": "Rh 67%, Ge 33%"}, {"frequency_cm-1": 169, "symmetry": "B2g", "kinetic_energy_and_motion": "Rh 79%, Ge 18%"}, {"frequency_cm-1": 183, "symmetry": "B2g", "kinetic_energy_and_motion": "Rh 72%, Ge 26%"}, {"frequency_cm-1": 183, "symmetry": "Ag", "kinetic_energy_and_motion": "Rh 72%"}, {"frequency_cm-1": 242, "symmetry": "Ag", "kinetic_energy_and_motion": "Ge 69%, Rh 16%; stretches Rh–Ge"}, {"frequency_cm-1": 247, "symmetry": "B2g", "kinetic_energy_and_motion": "Ge 69%, Rh 31%; stretches Rh–Ge"}, {"frequency_cm-1": 276, "symmetry": "B3g", "kinetic_energy_and_motion": "Ge 66%, Rh 33%; stretches Rh–Ge"}, {"frequency_cm-1": 285, "symmetry": "B2g", "kinetic_energy_and_motion": "Ge 75%, Rh 16%; stretches Rh–Ge"}, {"frequency_cm-1": 287, "symmetry": "B1g", "kinetic_energy_and_motion": "Ge 65%, Rh 29%; stretches Rh–Ge"}, {"frequency_cm-1": 289, "symmetry": "Ag", "kinetic_energy_and_motion": "Ge 66%, Rh 33%; stretches Rh–Ge"}], "optical_modes_by_where_symmetry_allows_them": {"Raman": "6Ag + 3B1g + 6B2g + 3B3g", "infrared": "5B1u + 2B2u + 5B3u", "neither Raman nor infrared": "3Au"}}, "ground_state": {"method": "r²SCAN", "program": "dft", "energy_above_hull_meV_per_atom": 27, "magnetic_order": "none"}, "notes_on_the_results": {"notes": ["In r²SCAN the crystal has no gap, so any laser would be in resonance.", "A separate calculation of its harmonic spectrum, by frozen waves, found no imaginary mode at its own wavevectors.", "The remaining notes are on the crystal's structure and ground state.", "The crystal lies 27 meV per atom above another structure of this formula, one built by analogy with a form of TaRhSn, in space group F-43m."]}, "run_times": {"this_property": ["r²SCAN DFPT Γ-point phonons with their ground state (12 atoms, 480 k-points): 20 min on 16 vCPUs (AMD EPYC)."]}}